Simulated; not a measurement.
{"formula": "YNiC2", "space_group": "Amm2", "property": "the elastic constants, and the bulk, shear and Young's moduli, in HSE06+D3", "method": {"name": "small strains in HSE06, starting from the crystal as relaxed in HSE06+D3", "program": "dft", "run_in": "HSE06+D3", "as_run": ["The DFT code strained the relaxed crystal in HSE06+D3. Its stresses are corrected for a coarse k-mesh by runs of r²SCAN+rVV10. r²SCAN+rVV10 has next to no gap there, so a second coarse mesh checks that correction."], "by_quantity": ["bulk modulus: HSE06+D3, Hill's mean"], "in_general": "The crystal is relaxed in HSE06, with D3 dispersion if its ground state is in HSE06+D3 or has layers, chains or molecules, and strained slightly along each independent direction, in its magnetic order. Each cell's atoms are relaxed on a coarse k-mesh, and r²SCAN's change of stress on a fine one corrects for that, except in magnetic, correlated or nearly gapless insulators. The moduli are Hill's means at 0 K. The DFT code relaxes the crystal and each strained cell's atoms, and gives the stresses. Our own scripts combine them and fit the constants.", "caveats": ["Those differ slightly, which adds to the error of any difference between the runs, and can by itself fail a check."]}, "notes": ["The DFT code strained the relaxed crystal in HSE06+D3. Its stresses are corrected for a coarse k-mesh by runs of r²SCAN+rVV10. r²SCAN+rVV10 has next to no gap there, so a second coarse mesh checks that correction."], "structure": {"cell": {"a": 3.516, "b": 4.441, "c": 5.945}, "sites": [["Y", "2a", 0, 0, 0], ["Ni", "2b", 0.5, 0, 0.3935], ["C", "4e", 0.5, 0.1529, 0.6995]], "relaxed_in": "HSE06+D3", "starting_structure": "a calculated one from the Materials Project"}, "values": {"bulk_modulus_in_HSE06+D3_in_GPa": 180, "shear_modulus_in_HSE06+D3_in_GPa": 120, "Young's_modulus_in_HSE06+D3_in_GPa": 294}, "notes_on_the_results": {"notes": ["Elastic constants in GPa (atoms relaxed under strains of about 2%, x along a and y in the plane of a and b): C₁₁ = 245, C₁₂ = 76.9, C₁₃ = 75.0, C₂₂ = 427, C₂₃ = 175, C₃₃ = 384, C₄₄ = 166, C₅₅ = 105, C₆₆ = 101.", "A polycrystal, by Hill's mean: bulk modulus 180 GPa, shear modulus 120 GPa, Young's modulus 294 GPa, Poisson's ratio 0.23.", "With 756 k-points on the coarse mesh in place of 729, the bulk and shear moduli are 180 and 120 GPa, and single strains' stiffnesses move by up to 1%.", "Held at HSE06+D3's lattice and not its own, and with its atoms relaxed, r²SCAN+rVV10 gives a bulk modulus of 196 GPa and a shear modulus of 118 GPa."], "on_the_method": {"caveats": ["With 756 k-points on the coarse mesh in place of 729, the bulk and shear moduli are 180 and 120 GPa, and single strains' stiffnesses move by up to 1%."]}}, "run_times": {"this_calculation": ["r²SCAN+rVV10 relaxation in a fixed cell for the elastic constants, 7 runs (4 atoms, 8,400 k-points): from 45 s (5 steps) to 3.2 min (6 steps) on 16 vCPUs, summing to 16 min.", "HSE06+D3 relaxation in a fixed cell for the elastic constants, 6 runs (4 atoms, 9×9×9 k-mesh): from 2.8 min (5 steps) to 14 min (4 steps) on 16 vCPUs, summing to 35 min.", "r²SCAN+rVV10 single point for the elastic constants, 12 runs (4 atoms): from 8 s (9×9×9 k-mesh) to 21 s (756 k-points) on 4 vCPUs, summing to 2.6 min.", "r²SCAN+rVV10 single point for the elastic constants, 6 runs (4 atoms, 8,400 k-points): 17 to 37 s each on 16 vCPUs (AMD EPYC), summing to 2.6 min.", "HSE06+D3 single point for the elastic constants, 6 runs (4 atoms, 756 k-points): 67 s to 2.3 min each on 16 vCPUs, summing to 10 min.", "Together these used 17 vCPU-hours."]}}